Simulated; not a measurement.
{"formula": "RbTl2BiBr6", "space_group": "R3", "property": "refractive index and optical absorption", "method": {"name": "r²SCAN with spin–orbit coupling, by independent particles, with the shift that would give HSE06's gap without the coupling, and without excitons, local fields or phonons", "program": "dft", "known_error": "In our tests it missed 15 measured gaps of compounds of Tl, Pb or Bi by 0.4 eV on average, mostly too low, and eight refractive indices were 4% too high."}, "notes": ["Each transition is smeared by 0.1 eV, which limits how well an onset is placed.", "In our tests on five halides of Tl or Pb, HSE06's gap with the coupling was 0.4 to 1.0 eV narrower than the measured one.", "The remaining notes are on the crystal's structure and ground state.", "Without spin–orbit coupling, the gap in r²SCAN+rVV10 of a compound of Pb, Bi or Po can be far wider than the real one, as it is in PbTe and Bi₂Te₃.", "With spin–orbit coupling a gap in r²SCAN+rVV10 is usually too narrow, so it needn't be nearer the real one than the gap without."], "caution": "The crystal's structure or ground state is in some doubt; see the notes after the results.", "structure": {"cell": {"a": 8.315, "c": 19.325}, "sites": [["Rb", "3a", 0, 0, 0], ["Tl", "3a", 0, 0, 0.2182], ["Tl", "3a", 0, 0, 0.7398], ["Bi", "3a", 0, 0, 0.5195], ["Br", "9b", -0.0051, 0.7302, 0.613], ["Br", "9b", 0.0653, 0.3501, 0.1086]], "relaxed_in": "r²SCAN+rVV10", "starting_structure": "a calculated one from the Alexandria database"}, "values": {"refractive_index_at_long_wavelengths": 2.07, "electronic_permittivity": 4.27, "refractive_index_at_589_nm": 2.2, "refractive_index_at_589_nm_by_polarisation": {"across c": 2.21, "along c": 2.17}, "birefringence_at_long_wavelengths": 0.035, "birefringence_at_589_nm": 0.04, "abbe_number": 8.8, "onset_of_direct_absorption_at_1_per_μm_eV": 2.99, "onset_above_band_gap_eV": 0.0, "onset_of_direct_absorption_at_10_per_μm_eV": 3.19, "direct_absorption_at_589_nm_per_μm": 0, "efficiency_of_an_ideal_solar_cell_0.5_μm_thick_by_direct_absorption_percent": 4.7}, "ground_state": {"method": "r²SCAN+rVV10", "program": "dft", "energy_above_hull_meV_per_atom": 61, "magnetic_order": "none"}, "notes_on_the_results": {"notes": ["Every transition is moved up by 0.41 eV, which without the coupling would make the least direct gap 3.94 eV, as in HSE06. The coupling narrows r²SCAN's least direct gap by 0.95 eV, to 2.57 eV, which the shift makes 2.99 eV. The band gap is taken as 2.99 eV too, since the change in r²SCAN's would leave the one in HSE06 at 2.99 eV, above that direct gap.", "Up to 10 eV, the mean ε₂, smoothed by 0.1 eV, has peaks of 3.3 at 3.4 eV, 4.7 at 4.6 eV and 5.7 at 6.1 eV.", "Sunlight (AM1.5G) offers 1.9 mA/cm² above the band gap of 2.99 eV, of which a film 500 nm thick on a mirror, with no reflection at its front, absorbs 1.9. With only the radiative loss of a perfect absorber with that gap, a film's efficiency would be 4.7%.", "Without the coupling, by the same functional and shift, absorption would reach 1 per μm at 3.94 eV, which is at its band gap of 3.94 eV; the index at 589 nm would be 2.11; the Abbe number would be 15.1; a film's efficiency would be 0.0%.", "The remaining notes are on the crystal's structure and ground state.", "The crystal's relaxation moved far from the starting structure."]}, "run_times": {"this_property": ["r²SCAN single point, 2 runs (10 atoms): 12 s (3×3×3 k-mesh) and 36 s (5×5×5 k-mesh) on 4 vCPUs (Intel Xeon).", "r²SCAN single point with band energies, 2 runs (10 atoms, 3×3×3 k-mesh): 18 s (bands at 14 k-points) and 37 s (bands at 43 k-points) on 4 vCPUs (Intel Xeon).", "HSE06 single point with band energies (10 atoms, 16 k-points, bands at 2 k-points): 30 s on 16 vCPUs (Intel Xeon).", "r²SCAN+SOC single point with band energies (10 atoms, 3×3×3 k-mesh, with a search for the band edges over many further k-points): 13 s on 16 vCPUs (Intel Xeon).", "r²SCAN+SOC single point with independent-particle optics (10 atoms, 50 k-points, 1,350-point k-mesh for the optics, 222 bands): 7.3 min on 16 vCPUs (Intel Xeon).", "r²SCAN single point with independent-particle optics (10 atoms, 50 k-points, 1,350-point k-mesh for the optics, 111 bands): 2.1 min on 16 vCPUs (Intel Xeon).", "r²SCAN single point with independent-particle optics (10 atoms, 50 k-points, 111 bands, k·p interpolation between the k-points): 96 s on 4 vCPUs (Intel Xeon).", "Together these used 2.9 vCPU-hours."]}}